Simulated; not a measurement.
{"material": "amorphous Hf₀.₉Si₀.₁O₂ on Ge", "family": "amorphous oxides melted in DFT on cubic channels", "design": {"channel": "Ge", "host": "Hf", "guest": "Si", "share": 0.1, "nitrogen": 0}, "what": "band alignment of amorphous Hf₀.₉Si₀.₁O₂ and Ge(001), as the mean of 4 stacks", "method": "A stack is periodic, with two abrupt interfaces on Ge(001), and has no native oxide, interlayer, hydrogen or fixed charge. The insulator has just enough extra anions to take the electrons of the faces' cut bonds. The insulator was first melted and quenched between the faces by the learned potential PET-MAD. It was melted again by Langevin dynamics in r²SCAN (420 eV, Γ point, steps of 3 fs, every mass set to 25 u), for 3.6 ps at 4500 K, and cooled over 8.1 ps. The channel was held as the potential had left it, and its outer three planes were freed below 1100 K. Then r²SCAN relaxed it for up to about eight steps at one k-point, with the channel's inner planes held, and lined up the two sides by the potentials at their atoms. The insulator's edges are medians over 6 cells of the glass alone, which PET-MAD quenched and r²SCAN relaxed. They are from PBE0 with 1/ε∞ of exact exchange, in one snapshot of PET-MAD's zero-point and 300 K vibrations. The channel's edges are HSE06's at r²SCAN's lattice, with the valence edge raised as spin–orbit coupling raises r²SCAN's. The code is our DFT code, but for the channel's lattice and spin–orbit shift and the glass's ε∞, which are VASP's. The optical permittivity is from r²SCAN in VASP.", "check_against_measurements": {"summary": "This method failed its check, on eight pairs whose measured values were already known, all by internal photoemission in one group. The insulator's conduction edge over the channel's valence edge was 0.46 eV off about its mean miss (root mean square), where 0.35 was asked. The same stacks gave about 0.6 without the DFT melt, and one value for every pair would give 0.22. The edge lay 0.4 eV too low on silicon, on average, with ZrO₂'s 0.9 eV too low, and 0.4 eV too high on Ge and GaAs. Barriers for holes weren't scored. The channel's gap, which the barrier for electrons subtracts, is unchecked, as are the density, the permittivity and the bonds.", "properties": {}}, "caveats": ["The channel's faces keep much of the shape that the potential gave them. In trials, about three quarters of silicon's bonds to the insulator outlasted the DFT melt, and a third of Ge's and GaAs's. A silica-rich glass may melt only in part, as half or more of a silica layer's bonds outlasted it too.", "A stack has a gap if r²SCAN gives it over 0.3 eV at its one k-point. The others are averaged in, and the mean is unsound if they are the majority.", "By our own rule, a cell is partly crystallised if its cations' strongest Bragg peak is over half a perfect crystal's. Glassy ones have 0.15 to 0.4 of it, and some lie between.", "The hybrid's gaps of these glasses can miss those of real films by about 2 eV either way. Silica's is 9.9 eV against a measured 8.9 (Afanas'ev and Stesmans, 2000)."], "against_photoemission": "This very pair wasn't compared. In the check's HfO₂ on Ge, the insulator's conduction edge over the channel's valence edge is 0.55 eV above one group's measured value, and the barrier for holes is within 0.1 eV of what follows from that group's gap of the insulator. This design may miss by another amount.", "percent_of_stacks_with_a_gap": 75.0, "channel_gap_ev": 0.618, "values": {"electron_barrier_ev": 2.87, "hole_barrier_ev": 2.992, "insulator_gap_ev": 6.479, "density_g_cm3": 8.129, "optical_permittivity": 3.819}, "standard_errors_of_sampling": {"electron_barrier_ev": 0.185, "hole_barrier_ev": 0.166, "insulator_gap_ev": 0.126, "density_g_cm3": 0.129, "optical_permittivity": 0.066}, "standard_deviation_between_stacks_ev": 0.307, "with_the_glass_edges_from": {"r2scan": {"electron_barrier_ev": 2.2, "hole_barrier_ev": 1.947}, "hse06": {"electron_barrier_ev": 2.606, "hole_barrier_ev": 2.644}, "dielectric_dependent_pbe0_at_rest": {"electron_barrier_ev": 2.984, "hole_barrier_ev": 3.119}}, "partly_crystallised_but_counted_with_the_rest": {"stacks": "0 of 4", "cells_of_the_glass": "0 of 6"}, "without_the_dft_melt": {"electron_barrier_ev": 2.998, "hole_barrier_ev": 2.863}, "definitions": "The barrier for holes is the channel's valence edge less the insulator's, and that for electrons is the insulator's conduction edge less the channel's. By our own rule, the glass's valence edge passes over one filled level for every 20 anions, which in oxides usually puts it 0.2 to 0.7 eV under the highest, and with nitrogen can put it further. Its conduction edge passes over up to as many empty levels that are spread over fewer than ten atoms.", "run_times": ["r²SCAN and HSE06 on the channel's crystal in our DFT code (8 atoms): 44 s on 16 vCPUs (Intel Xeon).", "melt, quench and vibrations of the glass with PET-MAD, 6 runs (99 atoms): 1,576 to 2,757 s each on 4 vCPUs (AMD EPYC).", "r²SCAN relaxation of the glass in our DFT code, 6 runs (99 atoms): 158 to 299 s each on 16 vCPUs (AMD EPYC, Intel Xeon).", "levels of the glass in our DFT code, once with HSE06 and twice with dielectric-dependent PBE0, 6 runs (99 atoms): 419 to 753 s each on 16 vCPUs (AMD EPYC, Intel Xeon).", "melt and quench of the insulator on the channel with PET-MAD, 4 runs (227 atoms): 627 to 1,348 s each on 16 vCPUs (AMD EPYC, Intel Xeon).", "r²SCAN dynamics of the stack in our DFT code, 156 runs (227 atoms): 1,247 to 5,417 s each on 16 vCPUs (AMD EPYC, Intel Xeon).", "r²SCAN relaxation of the stack in our DFT code, 8 runs (227 atoms): 374 to 688 s each on 16 vCPUs (AMD EPYC, Intel Xeon)."]}